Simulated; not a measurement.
{"formula": "AlSiO3(OH)", "space_group": "P2_1/c", "property": "effective masses", "method": {"name": "r²SCAN without spin–orbit coupling or phonons, as the bare bands' conductivity masses, averaged over each edge's carriers at 300 K", "program": "The DFT code and BoltzTraP2 26.3.1", "known_error": "In our tests against HSE06 with spin–orbit coupling, r²SCAN's mean masses were 8% off for the electrons of 12 semiconductors and 13% off for the holes of nine, which were mostly too light."}, "notes": ["A carrier's mass is the harmonic mean over directions.", "The distance to the next band is the least at one k-point, among the states within 0.1 eV of the edge.", "The remaining notes are on the crystal's structure and ground state.", "The measured crystal that matches it was made under high pressure, and may be only metastable at normal pressure.", "The gap in r²SCAN is typically 20 to 30% too narrow, by our tests."], "values": {"electron_mass_mₑ": 0.43, "electron_masses_by_direction_mₑ": {"at 8° from the normal to the ab plane": 0.4, "along b": 0.44, "at 8° from a": 0.45}, "electron_density_of_states_mass_mₑ": 0.42, "effective_density_of_conduction_states_at_300_K_per_cm3": 6.9e+18, "conduction_bottom_at": "Γ", "distance_to_the_next_conduction_band_eV": 2.28, "hole_mass_mₑ": 2.6, "hole_masses_by_direction_mₑ": {"at 13° from a": 1.5, "along b": 2.7, "at 13° from the normal to the ab plane": 6.7}, "hole_density_of_states_mass_mₑ": 3.5, "effective_density_of_valence_states_at_300_K_per_cm3": 1.6e+20, "valence_top_at": "Γ", "distance_to_the_next_valence_band_eV": 0.06}, "structure": {"cell": {"a": 7.002, "b": 4.373, "c": 9.185, "beta": 129.99}, "sites": [["Al", "4e", 0.1397, 0.029, 0.4353], ["H", "4e", 0.1373, 0.5359, 0.6878], ["Si", "4e", 0.4076, 0.0265, 0.8199], ["O", "4e", 0.1307, 0.7037, 0.7592], ["O", "4e", 0.1376, 0.1945, 0.6243], ["O", "4e", 0.3734, 0.1886, 0.9796], ["O", "4e", 0.3938, 0.7007, 0.1535]], "relaxed_in": "r²SCAN", "starting_structure": "a measured one from the Crystallography Open Database"}, "ground_state": {"method": "r²SCAN", "program": "dft", "energy_above_hull_meV_per_atom": 63, "magnetic_order": "none"}, "run_times": {"this_property": ["r²SCAN single point with band energies, 6 runs (28 atoms, 48 k-points): from 6 s (bands at 35 k-points) to 13 s (bands at 320 k-points) on 16 vCPUs (AMD EPYC), summing to 67 s.", "BoltzTraP2, band interpolation and Boltzmann transport (28 atoms, 5 bands, 476 irreducible k-points): 26 s on 4 vCPUs (Intel Xeon).", "Together these used 20 vCPU-minutes."]}}